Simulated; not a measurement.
{"material": "amorphous SiO₂/largely crystalline HfO₂ with an oxide layer of 50% Li and 50% Lu", "family": "dipole layers between amorphous silica and largely crystalline hafnia", "design": {"dopant": "Li", "codopant": "Lu", "share": 50}, "added_cations_1e14_per_cm2": {"Li": 3.63, "Lu": 3.63}, "method": "Learned potentials made this structure. NEP89 quenched the two films, and PET-MAD relaxed them, and then, with every mass set to 25 u, melted the middle of the stack at 5000 K, held it at 3200 K for 4.5 ps, cooled it to 1400 K in 9 ps and then to 100 K, and relaxed it. r²SCAN at 500 eV (PAW, Γ point, dipole correction) then relaxed it for up to 12 steps, towards 0.12 eV/Å. Atoms tagged 0 stayed where the potentials put them, and those tagged 2 moved as one body. The undoped stacks' and crystalline oxides' values were calculated beforehand in the DFT code, with the same PAW files. A threshold shift is the vacuum step of a blank, which is the same stack with a layer of HfO₂, less this stack's.", "check_against_measurements": "This method missed its check: for six elements, differences between mean shifts were 0.32 V off, where 0.25 was allowed and predicting no change gives 0.44. That supports a large change's direction, and not its size. The other quantities are unchecked. No measured shift was compared for Li. No measured shift was compared for Lu.", "limits": "There is no silicon channel, gate metal or fixed charge, and the layer was put at the interface by hand. The potentials have no explicit long-range electrostatics. PET-MAD's energies favour large dipoles more than r²SCAN's do, so it probably exaggerates differences between layers. The slab's free faces can set its gap. The melt's height is fixed by an assumed volume for each oxide, which the added thickness mostly repeats.", "note": "This is one small glass. Its step scatters from glass to glass by 0.6 to 1.2 V, depending on the layer, so only the mean of many is a prediction. A state's shares are as the DFT code divides it among the atoms, and another division would give other shares.", "zero_of_the_shifts": "The blank only adds HfO₂ to HfO₂, which should shift nothing, yet its vacuum step lies 0.26 ± 0.05 V from that of the stack with no layer, for an unknown cause. So the zero of these shifts is unsure by about that much, and those from the blank were mostly more negative than the measured ones.", "threshold_shift_of_all_cells_V": {"mean": -0.632, "standard_error": 0.084, "cells": 128, "mean_from_the_stack_with_no_layer": -0.367}, "r2SCAN": {"vacuum_step_hafnia_less_silica_eV": -0.618, "slab_gap_eV": 4.422, "highest_filled_state_shares": {"O": 0.95, "Si": 0.0, "Hf": 0.05, "Lu": 0.0, "Li": 0.0}, "lowest_empty_state_shares": {"O": 0.55, "Si": 0.06, "Hf": 0.29, "Lu": 0.08, "Li": 0.02}, "threshold_shift_V": -0.389, "largest_force_left_eV_per_angstrom": 0.104, "dopants": {"Li": {"effective_coordination_number": 2.77, "oxygen_bond_angstrom": 1.98, "share_of_its_oxygens_on_Si": 0.45, "share_of_its_oxygens_on_Hf": 0.73}, "Lu": {"effective_coordination_number": 5.39, "oxygen_bond_angstrom": 2.23, "share_of_its_oxygens_on_Si": 0.67, "share_of_its_oxygens_on_Hf": 0.58}}, "Si_O_Si_bridges": 39, "oxygens_on_one_Si": 18, "O_O_bonds": 0}, "structure_from_the_learned_potentials": {"cell_angstrom": [10.5, 10.5, 28.0], "elements": "O Si O Si O O O O O O Si O Si O O O O Si O Si O O O Si O O Si O O O O Si Si Si O O Si O Si O O O O O O O Si Si Si O Si O Si Si O Si O O O O Si O Si Si O O O O O O Si O O Hf O O Hf Hf Hf Hf O Hf O O Hf O Hf Hf Hf Hf O Hf O O O Hf O O Hf Hf O O O O O O O O O O O Hf Hf O O O O O Hf O Hf Hf O Hf Hf O O O Hf O O O O O O O Hf O O O O O O O O Lu Li Lu Li O Lu O Li O O O Li Lu O O", "tags": "0111001110100100101001000110011000001110001100011101000001111011111110112112122221121222211112211221122221221212112122212112111222211211111212111111111111111111", "positions_angstrom": [[3.092, 1.121, 7.531], [6.492, 7.116, 10.192], [5.486, 6.07, 9.446], [5.454, 1.418, 10.994], [2.183, 6.984, 5.739], [3.866, 6.94, 7.78], [1.204, 2.0, 9.683], [5.624, 7.59, 11.512], [9.978, 2.7, 11.742], [9.058, 6.115, 8.449], [1.055, 9.382, 10.478], [5.565, 9.463, 7.372], [1.804, 0.98, 8.496], [10.159, 4.848, 13.412], [3.583, 2.873, 5.717], [0.832, 9.074, 6.378], [8.959, 1.326, 9.808], [8.568, 6.41, 6.938], [1.875, 10.004, 9.228], [7.041, 9.083, 7.934], [3.903, 4.361, 8.014], [7.084, 6.096, 13.206], [1.005, 6.893, 8.051], [4.42, 4.039, 6.499], [9.868, 6.897, 6.049], [0.162, 6.514, 16.472], [5.116, 2.806, 13.471], [9.535, 0.22, 5.37], [8.294, 2.97, 7.999], [3.584, 10.116, 13.624], [1.183, 2.262, 13.605], [8.001, 0.454, 5.903], [0.483, 0.132, 6.105], [3.167, 1.306, 5.926], [6.786, 10.088, 5.165], [8.024, 4.979, 6.316], [1.793, 5.554, 11.262], [5.289, 4.332, 13.98], [6.828, 4.796, 14.18], [7.524, 7.674, 7.18], [7.779, 2.079, 5.724], [0.487, 0.898, 7.551], [3.877, 1.166, 10.771], [7.901, 6.624, 10.733], [7.997, 10.326, 7.432], [5.934, 3.531, 6.706], [3.774, 6.914, 6.136], [7.798, 2.462, 9.481], [2.135, 3.586, 13.471], [0.002, 8.214, 10.019], [7.532, 3.424, 6.648], [1.892, 6.617, 12.476], [3.947, 5.738, 8.887], [5.308, 9.598, 5.775], [4.627, 8.132, 5.424], [0.841, 7.464, 6.527], [4.285, 0.281, 5.358], [6.367, 1.661, 9.637], [5.585, 2.763, 11.93], [6.865, 8.628, 9.488], [10.329, 1.654, 10.585], [4.343, 5.45, 5.672], [10.388, 6.738, 9.239], [6.337, 7.53, 12.983], [7.821, 3.719, 10.424], [2.132, 4.756, 14.558], [2.048, 4.102, 11.91], [2.891, 5.809, 10.092], [6.074, 0.218, 11.901], [1.712, 0.873, 5.293], [0.399, 3.076, 17.128], [2.02, 3.066, 17.063], [3.842, 3.116, 20.829], [3.058, 8.193, 13.308], [4.384, 1.623, 17.694], [9.043, 8.362, 22.783], [3.698, 6.469, 18.671], [10.339, 3.111, 22.411], [2.428, 8.364, 21.31], [5.091, 3.112, 22.413], [6.563, 10.112, 21.021], [6.791, 8.426, 17.563], [5.695, 1.703, 14.462], [9.092, 6.611, 20.825], [8.995, 9.374, 14.828], [9.042, 1.364, 22.783], [10.339, 6.611, 22.411], [10.341, 10.111, 22.412], [7.676, 1.362, 21.307], [0.506, 6.298, 14.479], [7.194, 9.37, 15.789], [3.654, 10.29, 18.596], [9.124, 0.702, 14.047], [9.091, 10.11, 20.826], [3.794, 8.364, 22.786], [8.665, 2.963, 18.742], [2.461, 1.349, 19.286], [3.793, 4.868, 22.787], [2.427, 4.865, 21.311], [6.603, 5.068, 17.565], [4.627, 4.567, 17.829], [0.984, 4.862, 22.833], [3.793, 1.365, 22.786], [9.043, 4.863, 22.784], [1.314, 6.614, 21.022], [2.85, 8.356, 19.08], [9.093, 3.112, 20.825], [6.236, 8.361, 22.831], [9.795, 7.776, 13.986], [6.565, 3.111, 21.022], [2.784, 6.74, 16.981], [5.091, 10.111, 22.412], [9.643, 2.625, 13.851], [0.177, 8.073, 18.616], [6.235, 1.361, 22.834], [10.166, 3.121, 15.705], [1.314, 3.112, 21.024], [1.314, 10.114, 21.023], [7.678, 4.862, 21.308], [8.054, 6.718, 17.333], [2.426, 1.363, 21.312], [9.652, 6.351, 18.337], [7.922, 1.177, 19.19], [7.676, 8.362, 21.308], [1.443, 8.278, 16.978], [2.523, 4.898, 19.244], [7.347, 8.774, 13.188], [3.842, 10.113, 20.828], [5.09, 6.611, 22.411], [6.563, 6.611, 21.021], [3.843, 6.615, 20.827], [7.945, 4.923, 19.183], [7.991, 8.702, 19.07], [0.985, 8.362, 22.835], [1.892, 7.965, 14.825], [5.011, 7.825, 13.913], [3.382, 3.069, 18.627], [7.17, 3.132, 17.481], [10.232, 1.813, 17.977], [0.985, 1.361, 22.835], [10.246, 4.308, 18.056], [6.235, 4.861, 22.833], [10.094, 9.481, 16.489], [5.584, 6.902, 18.093], [7.851, 3.698, 13.576], [5.776, 10.202, 13.975], [3.055, 5.025, 16.139], [8.737, 4.956, 11.729], [7.417, 9.633, 11.304], [3.484, 2.616, 13.47], [9.589, 10.118, 18.683], [0.326, 0.19, 11.234], [2.955, 1.289, 16.272], [5.481, 9.779, 18.089], [2.496, 10.009, 16.984], [0.304, 5.672, 10.456], [6.25, 1.386, 17.772], [2.51, 0.832, 12.271], [2.138, 9.109, 11.662], [6.944, 5.263, 15.667]]}, "structure_after_r2SCAN": {"cell_angstrom": [10.5, 10.5, 28.0], "elements": "O Si O Si O O O O O O Si O Si O O O O Si O Si O O O Si O O Si O O O O Si Si Si O O Si O Si O O O O O O O Si Si Si O Si O Si Si O Si O O O O Si O Si Si O O O O O O Si O O Hf O O Hf Hf Hf Hf O Hf O O Hf O Hf Hf Hf Hf O Hf O O O Hf O O Hf Hf O O O O O O O O O O O Hf Hf O O O O O Hf O Hf Hf O Hf Hf O O O Hf O O O O O O O Hf O O O O O O O O Lu Li Lu Li O Lu O Li O O O Li Lu O O", "tags": "0111001110100100101001000110011000001110001100011101000001111011111110112112122221121222211112211221122221221212112122212112111222211211111212111111111111111111", "positions_angstrom": [[3.092, 1.121, 7.531], [6.509, 7.081, 10.163], [5.496, 6.043, 9.418], [5.562, 1.304, 10.95], [2.183, 6.984, 5.739], [3.866, 6.94, 7.78], [1.248, 1.992, 9.686], [5.645, 7.51, 11.503], [10.008, 2.693, 11.714], [9.058, 6.115, 8.449], [1.09, 9.349, 10.468], [5.565, 9.463, 7.372], [1.804, 0.98, 8.496], [10.263, 4.803, 13.367], [3.583, 2.873, 5.717], [0.832, 9.074, 6.378], [9.028, 1.306, 9.778], [8.568, 6.41, 6.938], [1.871, 9.989, 9.202], [7.041, 9.083, 7.934], [3.903, 4.361, 8.014], [7.165, 5.973, 13.113], [1.005, 6.893, 8.051], [4.42, 4.039, 6.499], [9.868, 6.897, 6.049], [0.461, 6.423, 16.381], [5.222, 2.699, 13.42], [9.535, 0.22, 5.37], [8.294, 2.97, 7.999], [3.754, 10.018, 13.532], [1.288, 2.186, 13.468], [8.001, 0.454, 5.903], [0.483, 0.132, 6.105], [3.167, 1.306, 5.926], [6.786, 10.088, 5.165], [8.024, 4.979, 6.316], [1.814, 5.514, 11.231], [5.394, 4.218, 13.946], [6.923, 4.705, 14.135], [7.524, 7.674, 7.18], [7.779, 2.079, 5.724], [0.487, 0.898, 7.551], [3.988, 1.046, 10.728], [7.918, 6.58, 10.69], [7.997, 10.326, 7.432], [5.934, 3.531, 6.706], [3.774, 6.914, 6.136], [7.842, 2.418, 9.468], [2.248, 3.503, 13.366], [0.009, 8.196, 10.026], [7.532, 3.424, 6.648], [1.957, 6.562, 12.448], [3.947, 5.738, 8.887], [5.308, 9.598, 5.775], [4.627, 8.132, 5.424], [0.841, 7.464, 6.527], [4.285, 0.281, 5.358], [6.437, 1.575, 9.578], [5.702, 2.645, 11.888], [6.877, 8.604, 9.482], [10.38, 1.629, 10.587], [4.343, 5.45, 5.672], [10.39, 6.73, 9.237], [6.456, 7.433, 12.931], [7.828, 3.669, 10.419], [2.272, 4.668, 14.451], [2.124, 4.052, 11.817], [2.892, 5.839, 10.071], [6.224, 0.124, 11.847], [1.712, 0.873, 5.293], [0.749, 2.984, 17.024], [2.373, 2.987, 16.932], [4.215, 2.988, 20.722], [3.245, 8.11, 13.213], [4.727, 1.506, 17.59], [9.415, 8.234, 22.676], [4.039, 6.334, 18.568], [10.712, 2.983, 22.305], [2.801, 8.236, 21.204], [5.464, 2.984, 22.306], [6.936, 9.984, 20.914], [7.118, 8.304, 17.483], [5.768, 1.59, 14.422], [9.464, 6.483, 20.719], [9.22, 9.315, 14.773], [9.415, 1.236, 22.676], [10.712, 6.483, 22.304], [10.713, 9.983, 22.305], [8.049, 1.234, 21.201], [0.683, 6.241, 14.374], [7.422, 9.266, 15.696], [4.002, 10.158, 18.499], [9.278, 0.648, 13.995], [9.464, 9.982, 20.719], [4.166, 8.236, 22.68], [9.028, 2.854, 18.63], [2.812, 1.217, 19.178], [4.166, 4.74, 22.68], [2.8, 4.737, 21.205], [6.943, 4.961, 17.498], [5.015, 4.436, 17.867], [1.356, 4.734, 22.727], [4.166, 1.237, 22.679], [9.416, 4.735, 22.677], [1.687, 6.486, 20.916], [3.204, 8.232, 18.976], [9.466, 2.984, 20.718], [6.609, 8.233, 22.724], [10.006, 7.744, 13.895], [6.937, 2.983, 20.916], [3.094, 6.594, 16.89], [5.463, 9.983, 22.306], [9.77, 2.57, 13.826], [0.526, 7.975, 18.512], [6.608, 1.233, 22.727], [10.454, 3.031, 15.633], [1.686, 2.984, 20.917], [1.687, 9.986, 20.916], [8.05, 4.734, 21.201], [8.388, 6.592, 17.226], [2.799, 1.235, 21.205], [9.984, 6.254, 18.244], [8.296, 1.064, 19.07], [8.049, 8.234, 21.201], [1.789, 8.15, 16.884], [2.85, 4.768, 19.137], [7.495, 8.654, 13.088], [4.215, 9.985, 20.721], [5.463, 6.483, 22.305], [6.936, 6.483, 20.914], [4.215, 6.487, 20.72], [8.309, 4.802, 19.088], [8.346, 8.567, 18.966], [1.358, 8.234, 22.728], [2.131, 7.883, 14.751], [5.169, 7.738, 13.909], [3.728, 2.943, 18.538], [7.557, 3.041, 17.336], [10.613, 1.711, 17.875], [1.358, 1.233, 22.729], [10.609, 4.21, 17.962], [6.608, 4.733, 22.727], [10.358, 9.393, 16.395], [5.912, 6.804, 17.988], [7.96, 3.607, 13.568], [5.95, 10.09, 13.921], [3.157, 4.844, 16.067], [8.797, 4.897, 11.703], [7.57, 9.517, 11.279], [3.59, 2.529, 13.365], [9.946, 10.01, 18.573], [0.376, 0.16, 11.229], [3.347, 1.175, 16.18], [5.838, 9.673, 18.03], [2.846, 9.882, 16.874], [0.326, 5.644, 10.432], [6.611, 1.287, 17.61], [2.614, 0.737, 12.228], [2.201, 9.042, 11.613], [7.064, 5.257, 15.588]]}, "run_times": ["melt and quench of 2 cells with the learned potential PET-MAD, 64 runs (160 atoms): 1,886 to 5,383 s each on 4 vCPUs (AMD EPYC, Intel Xeon).", "r²SCAN relaxation, 128 runs (160 atoms): 102 to 1,441 s each on 16 vCPUs (AMD EPYC, Intel Xeon).", "HSE06 single point, 4 runs (160 atoms): 375 to 519 s each on 16 vCPUs (AMD EPYC)."]}